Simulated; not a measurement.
{"formula": "Rb3Tm(BO3)2", "space_group": "P-3m1", "property": "relaxed structure and formation energy", "method": {"name": "r²SCAN", "program": "our DFT code", "known_error": "On compounds of trivalent lanthanides with 4f in the core in our tests, it missed measured volumes by 1.5% and five formation enthalpies by 0.1 eV per atom on average. Its competing phases and elements may have used any of our builds. Put on one zero, their energies agreed within 0.13 meV per atom in nine of ten, but about one magnetic run in fifty ended in another state."}, "notes": ["A learned potential took the relaxation's first steps, and DFT finished it. No distortion of lower symmetry was looked for, except any that an order of spins or orbitals brings, so the crystal may be unstable against one.", "The hull is built from a list of measured and predicted phases of these elements, in the same method. Most of those were relaxed by a learned potential and then loosely by DFT, which in a few left the potential's cell as it was.", "A label such as Rb1 counts that element's sites, in the structure's order.", "Our list of phases has no other structure of this formula, so none was compared.", "Tm is calculated as trivalent, with its 4f electrons held in the core, so their moment and levels are left out. Its PAW file is pslibrary's, regenerated with an added f projector that was set by agreement with VASP.", "Holding 4f in the core leaves false steps in formation energy from one lanthanide to the next. In our tests against measurement, and relative to La₂O₃, the sesquioxides in plain r²SCAN are bound too weakly by 0.4 eV for each Pr, 0.25 for Nd and 0.1 for Sm, and too strongly by up to 0.1 for Tb to Er and 0.2 for Tm. Gd's and Lu's, with 4f in the valence, are 0.15 and 0.2 too weak on that scale. The steps are smaller in alloys. The energy above the hull mostly cancels these steps. A frozen 4f shell overstates the lanthanides' contraction. In our r²SCAN tests against measured cells, insulators' volumes were typically 2% too large with Pr or Nd and 1 to 2% too small with Dy to Tm, against 0.5% too large with Y, La or Lu. Tm's empty 4f level may really lie below the conduction band, and narrow the gap.", "The gap in r²SCAN is usually too narrow, unless a real 4f level lies inside it."], "values": {"formation_energy_eV_per_atom": -2.676, "energy_above_hull_meV_per_atom": 0, "band_gap_eV": 3.28, "gap_is_direct": true, "least_direct_gap_eV": 3.28, "density_g_per_cm3": 4.78, "volume_Å3_per_atom": 15.71, "magnetic_order_without_4f_moments": "none", "dimensions_of_bonding": 3, "is_polar": false, "nearest_neighbours_Å": {"B–O": 1.39, "Tm–O": 2.24, "Rb–O": 2.83}, "neighbours": {"Rb1": "6 O at 2.87 Å", "Rb2": "9 O (6 at 2.83 and 3 at 3.41 Å)", "Tm": "6 O at 2.24 Å [TmO₆ octahedron]", "B": "3 O at 1.39 Å", "O": "1 B at 1.39 Å, 1 Tm at 2.24 Å and 4 Rb (2 at 2.83, 1 at 2.87 and 1 at 3.41 Å)"}, "shortest_distances_of_other_pairs_Å": {"Rb–B": 3.11, "Rb–Tm": 3.52, "Rb–Rb": 3.64}, "lowest_mixture_of_other_formulas": [{"formula": "Rb4B2O5", "space_group": "C2/c", "share_of_atoms": 0.458, "formation_energy_eV_per_atom": -2.189, "structure_is_by_analogy": true}, {"formula": "RbBO2", "space_group": "R-3c", "share_of_atoms": 0.333, "formation_energy_eV_per_atom": -2.44, "structure_is_from": "the Materials Project"}, {"formula": "Tm2O3", "space_group": "Ia-3", "share_of_atoms": 0.208, "formation_energy_eV_per_atom": -4.015, "structure_is_from": "the Materials Project"}], "energy_above_that_mixture_meV_per_atom": -23}, "structure": {"cell": {"a": 5.561, "c": 7.039}, "sites": [["Rb", "1a", 0, 0, 0], ["Rb", "2d", "1/3", "2/3", 0.243], ["Tm", "1b", 0, 0, 0.5], ["B", "2d", "1/3", "2/3", 0.6846], ["O", "6i", 0.1892, 0.8108, 0.6851]], "relaxed_in": "r²SCAN", "before_relaxation": {"source": "a calculated one from the Alexandria database", "space_group": "P-3m1", "cell": {"a": 5.613, "c": 7.18}, "sites": [["Rb", "1a", 0, 0, 0], ["Rb", "2d", "1/3", "2/3", 0.2481], ["Tm", "1b", 0, 0, 0.5], ["B", "2d", "1/3", "2/3", 0.6836], ["O", "6i", 0.1893, 0.8107, 0.6839]]}}, "notes_on_the_results": {"notes": ["Through its 6 O, Tm shares corners with 6 B. Through its 3 O, B shares corners with 3 Tm. That count leaves out Rb.", "The formation energy is relative to bcc Rb, hcp Tm (taken without spin, though weak 5d moments would lower that metal by about 25 meV per atom in r²SCAN with 4f frozen), α-rhombohedral B and O₂ molecules.", "The relaxed crystal is itself among the listed phases, one from Alexandria.", "No moments survive from a start with parallel spins.", "The band gap is direct, at Γ."]}, "run_times": {"relaxation_and_ground_state": ["The learned potential PET-OMat, first guess at the structure, which DFT may not use (12 atoms): 9 s on 4 vCPUs (AMD EPYC).", "Our DFT code, r²SCAN single point, 2 runs (12 atoms): 15 s (4×4×4 k-mesh, spin-polarised) and 16 s (288 k-points) on 4 vCPUs (Intel Xeon).", "Our DFT code, r²SCAN relaxation (12 atoms, 4×4×4 k-mesh, 6 steps): 16 s on 4 vCPUs (Intel Xeon).", "Our DFT code, r²SCAN single point with band energies, 2 runs (12 atoms, 4×4×4 k-mesh): 13 s (bands at 7 k-points) and 19 s (bands at 38 k-points) on 4 vCPUs (Intel Xeon).", "Together these used 5.9 vCPU-minutes."]}}